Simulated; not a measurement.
{"formula": "Hf3ZrO8", "space_group": "P1", "property": "shifts of the vibrations at Γ with pressure", "method": {"name": "harmonic modes at Γ, from force constants by perturbation theory in r²SCAN, in cells with 2% less and more volume, with the shape and atoms relaxed", "program": "The DFT code, with our own scripts for the modes and their slopes", "known_error": "In our tests on 14 insulators without moments, half of 62 measured slopes, all under 10 cm⁻¹ per GPa, were met within 0.4, and nine in ten within 1.1."}, "notes": ["A Grüneisen parameter is −d ln ν/d ln V, and a slope is that times the frequency over the bulk modulus, both at zero pressure and 0 K.", "In our tests, two codes' Grüneisen parameters differed by up to 0.15 for lines above 170 cm⁻¹, and mostly by up to 0.4 for those from 90 to 150, and none under 90 was compared. For a line near 90 cm⁻¹ that pressure softens fast, they were −5.9 and −4.4.", "Polar modes are taken at their transverse frequencies.", "The cell's angles change too, so the axes' changes needn't add up to the volume's.", "The values leave out spin–orbit coupling.", "The remaining notes are on the crystal's structure and ground state.", "The gap in r²SCAN is typically 20 to 30% too narrow, by our tests."], "structure": {"cell": {"a": 5.041, "b": 5.069, "c": 5.256, "alpha": 90.09, "beta": 90.01, "gamma": 90.15}, "sites": [["Hf", "1a", 0, 0, 0], ["Hf", "1a", 0, 0.5007, 0.4353], ["Hf", "1a", 0.5346, 0.5004, 0.9356], ["Zr", "1a", 0.5329, 0.0008, 0.4989], ["O", "1a", 0.1954, 0.1417, 0.3358], ["O", "1a", 0.2008, 0.6429, 0.1035], ["O", "1a", 0.3369, 0.1406, 0.8374], ["O", "1a", 0.3373, 0.6371, 0.6027], ["O", "1a", 0.7301, 0.2514, 0.1981], ["O", "1a", 0.7312, 0.7498, 0.2353], ["O", "1a", 0.8069, 0.2504, 0.7001], ["O", "1a", 0.8076, 0.7491, 0.7367]], "relaxed_in": "r²SCAN", "starting_structure": "an ordered model of a disordered alloy, made by putting other elements into a structure from the Materials Project or the Crystallography Open Database and relaxing it with the learned potential PET-OMat"}, "values": {"highest_mode_slope_cm-1_per_GPa": 3.2, "highest_mode_gruneisen_parameter": 0.95, "least_gruneisen_parameter_of_modes_from_50_cm-1": 0.79, "modes": [{"frequency_cm-1": 123, "symmetry": "A", "allowed_in": "Raman and infrared", "gruneisen_parameter": 2.3, "slope_cm-1_per_GPa": 1.3, "kinetic_energy_and_motion": "Hf 63%, O 32%"}, {"frequency_cm-1": 128, "symmetry": "A", "allowed_in": "Raman and infrared", "gruneisen_parameter": 2.3, "slope_cm-1_per_GPa": 1.3, "kinetic_energy_and_motion": "Hf 88%"}, {"frequency_cm-1": 138, "symmetry": "A", "allowed_in": "Raman and infrared", "gruneisen_parameter": 2.6, "slope_cm-1_per_GPa": 1.7, "kinetic_energy_and_motion": "Hf 83%"}, {"frequency_cm-1": 144, "symmetry": "A", "allowed_in": "Raman and infrared", "gruneisen_parameter": 2.0, "slope_cm-1_per_GPa": 1.3, "kinetic_energy_and_motion": "Hf 85%"}, {"frequency_cm-1": 154, "symmetry": "A", "allowed_in": "Raman and infrared", "gruneisen_parameter": 1.7, "slope_cm-1_per_GPa": 1.2, "kinetic_energy_and_motion": "Hf 65%, O 18%, Zr 16%"}, {"frequency_cm-1": 164, "symmetry": "A", "allowed_in": "Raman and infrared", "gruneisen_parameter": 1.2, "slope_cm-1_per_GPa": 0.9, "kinetic_energy_and_motion": "Hf 45%, Zr 30%, O 24%"}, {"frequency_cm-1": 166, "symmetry": "A", "allowed_in": "Raman and infrared", "gruneisen_parameter": 1.8, "slope_cm-1_per_GPa": 1.3, "kinetic_energy_and_motion": "Hf 57%, Zr 23%, O 21%"}, {"frequency_cm-1": 228, "symmetry": "A", "allowed_in": "Raman and infrared", "gruneisen_parameter": 3.34, "slope_cm-1_per_GPa": 3.5, "kinetic_energy_and_motion": "O 84%"}, {"frequency_cm-1": 252, "symmetry": "A", "allowed_in": "Raman and infrared", "gruneisen_parameter": 2.58, "slope_cm-1_per_GPa": 3.0, "kinetic_energy_and_motion": "O 47%, Hf 31%, Zr 22%"}, {"frequency_cm-1": 262, "symmetry": "A", "allowed_in": "Raman and infrared", "gruneisen_parameter": 1.54, "slope_cm-1_per_GPa": 1.9, "kinetic_energy_and_motion": "Hf 49%, O 35%, Zr 17%"}, {"frequency_cm-1": 279, "symmetry": "A", "allowed_in": "Raman and infrared", "gruneisen_parameter": 2.08, "slope_cm-1_per_GPa": 2.7, "kinetic_energy_and_motion": "O 45%, Zr 30%, Hf 25%"}, {"frequency_cm-1": 282, "symmetry": "A", "allowed_in": "Raman and infrared", "gruneisen_parameter": 1.35, "slope_cm-1_per_GPa": 1.8, "kinetic_energy_and_motion": "O 46%, Zr 34%, Hf 19%"}, {"frequency_cm-1": 308, "symmetry": "A", "allowed_in": "Raman and infrared", "gruneisen_parameter": 1.12, "slope_cm-1_per_GPa": 1.6, "kinetic_energy_and_motion": "O 92%"}, {"frequency_cm-1": 312, "symmetry": "A", "allowed_in": "Raman and infrared", "gruneisen_parameter": 2.85, "slope_cm-1_per_GPa": 4.1, "kinetic_energy_and_motion": "O 81%"}, {"frequency_cm-1": 323, "symmetry": "A", "allowed_in": "Raman and infrared", "gruneisen_parameter": 2.56, "slope_cm-1_per_GPa": 3.8, "kinetic_energy_and_motion": "O 92%"}, {"frequency_cm-1": 328, "symmetry": "A", "allowed_in": "Raman and infrared", "gruneisen_parameter": 1.93, "slope_cm-1_per_GPa": 2.9, "kinetic_energy_and_motion": "O 77%; stretches Hf–O"}, {"frequency_cm-1": 338, "symmetry": "A", "allowed_in": "Raman and infrared", "gruneisen_parameter": 1.16, "slope_cm-1_per_GPa": 1.8, "kinetic_energy_and_motion": "O 76%"}, {"frequency_cm-1": 373, "symmetry": "A", "allowed_in": "Raman and infrared", "gruneisen_parameter": 2.05, "slope_cm-1_per_GPa": 3.5, "kinetic_energy_and_motion": "O 99%; stretches Hf–O"}, {"frequency_cm-1": 381, "symmetry": "A", "allowed_in": "Raman and infrared", "gruneisen_parameter": 1.99, "slope_cm-1_per_GPa": 3.5, "kinetic_energy_and_motion": "O 88%; stretches Hf–O"}, {"frequency_cm-1": 393, "symmetry": "A", "allowed_in": "Raman and infrared", "gruneisen_parameter": 1.05, "slope_cm-1_per_GPa": 1.9, "kinetic_energy_and_motion": "O 89%; stretches Hf–O"}, {"frequency_cm-1": 406, "symmetry": "A", "allowed_in": "Raman and infrared", "gruneisen_parameter": 0.79, "slope_cm-1_per_GPa": 1.5, "kinetic_energy_and_motion": "O 98%"}, {"frequency_cm-1": 457, "symmetry": "A", "allowed_in": "Raman and infrared", "gruneisen_parameter": 1.41, "slope_cm-1_per_GPa": 3.0, "kinetic_energy_and_motion": "O 96%; stretches Hf–O"}, {"frequency_cm-1": 480, "symmetry": "A", "allowed_in": "Raman and infrared", "gruneisen_parameter": 1.23, "slope_cm-1_per_GPa": 2.7, "kinetic_energy_and_motion": "O 100%"}, {"frequency_cm-1": 484, "symmetry": "A", "allowed_in": "Raman and infrared", "gruneisen_parameter": 1.15, "slope_cm-1_per_GPa": 2.5, "kinetic_energy_and_motion": "O 100%; stretches Hf–O"}, {"frequency_cm-1": 526, "symmetry": "A", "allowed_in": "Raman and infrared", "gruneisen_parameter": 0.88, "slope_cm-1_per_GPa": 2.1, "kinetic_energy_and_motion": "O 99%"}, {"frequency_cm-1": 550, "symmetry": "A", "allowed_in": "Raman and infrared", "gruneisen_parameter": 1.4, "slope_cm-1_per_GPa": 3.5, "kinetic_energy_and_motion": "O 99%; stretches Hf–O"}, {"frequency_cm-1": 580, "symmetry": "A", "allowed_in": "Raman and infrared", "gruneisen_parameter": 1.29, "slope_cm-1_per_GPa": 3.4, "kinetic_energy_and_motion": "O 99%; stretches Hf–O"}, {"frequency_cm-1": 591, "symmetry": "A", "allowed_in": "Raman and infrared", "gruneisen_parameter": 1.5, "slope_cm-1_per_GPa": 4.1, "kinetic_energy_and_motion": "O 99%; stretches Hf–O"}, {"frequency_cm-1": 632, "symmetry": "A", "allowed_in": "Raman and infrared", "gruneisen_parameter": 1.05, "slope_cm-1_per_GPa": 3.0, "kinetic_energy_and_motion": "O 99%; stretches Hf–O"}, {"frequency_cm-1": 654, "symmetry": "A", "allowed_in": "Raman and infrared", "gruneisen_parameter": 1.36, "slope_cm-1_per_GPa": 4.1, "kinetic_energy_and_motion": "O 99%; stretches Hf–O"}, {"frequency_cm-1": 678, "symmetry": "A", "allowed_in": "Raman and infrared", "gruneisen_parameter": 1.37, "slope_cm-1_per_GPa": 4.3, "kinetic_energy_and_motion": "O 100%; stretches Hf–O"}, {"frequency_cm-1": 694, "symmetry": "A", "allowed_in": "Raman and infrared", "gruneisen_parameter": 1.06, "slope_cm-1_per_GPa": 3.4, "kinetic_energy_and_motion": "O 100%; stretches Hf–O"}, {"frequency_cm-1": 737, "symmetry": "A", "allowed_in": "Raman and infrared", "gruneisen_parameter": 0.95, "slope_cm-1_per_GPa": 3.2, "kinetic_energy_and_motion": "O 99%; stretches Hf–O"}], "bulk_modulus_GPa": 218, "percent_change_of_axes_for_1_percent_of_volume": {"a": 0.29, "b": 0.35, "c": 0.36}}, "ground_state": {"method": "r²SCAN", "program": "dft", "energy_above_hull_meV_per_atom": 20, "magnetic_order": "none"}, "notes_on_the_results": {"notes": ["A separate calculation of its harmonic spectrum, by frozen waves, found no imaginary mode at its own wavevectors."]}, "run_times": {"this_property": ["r²SCAN relaxation in a fixed cell, 11 runs (12 atoms, 288 k-points): from 17 s (1 step) to 47 s (5 steps) on 16 vCPUs (AMD EPYC), summing to 6.8 min.", "r²SCAN DFPT Γ-point phonons with their ground state, 3 runs (12 atoms, 90 k-points): 29 to 45 s each on 16 vCPUs (AMD EPYC), summing to 1.9 min.", "Together these used 2.3 vCPU-hours."]}}